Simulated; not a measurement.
{"formula": "CuMoO4", "space_group": "Cmcm", "property": "relaxed structure and formation energy", "method": {"name": "r²SCAN", "program": "dft", "known_error": "On oxides and halides in our tests, it missed measured formation enthalpies by 0.07 eV per atom and volumes by 1% on average. Its competing phases and elements may have used any of our builds. Put on one zero, their energies agreed within 0.13 meV per atom in nine of ten, but about one magnetic run in fifty ended in another state."}, "notes": ["DFT took every step of the relaxation. No distortion of lower symmetry was looked for, except any that an order of spins or orbitals brings, so the crystal may be unstable against one.", "The hull is built from a list of measured and predicted phases of these elements, in the same method. Most of those were relaxed by a learned potential and then loosely by DFT, which in a few left the potential's cell as it was.", "In our tests the cohesive energies of 22 transition metals missed by 0.4 eV per atom on average, and a compound carries its elements' errors in proportion.", "A label such as O1 counts that element's sites, in the structure's order.", "The formation energy is relative to fcc Cu, bcc Mo and O₂ molecules.", "Its gap is called direct or indirect in the zone of the magnetic cell, which is twice as large as the crystal's primitive cell and folds its bands.", "r²SCAN can choose the wrong magnetic order, or give one to a crystal that really has none."], "caution": "Some of these results are doubtful; see the notes after them.", "values": {"formation_energy_eV_per_atom": -1.605, "energy_above_hull_meV_per_atom": 44, "cohesive_energy_eV_per_atom": 5.09, "band_gap_eV": 1.11, "gap_is_direct": true, "least_direct_gap_eV": 1.11, "density_g_per_cm3": 4.85, "volume_Å3_per_atom": 12.76, "magnetic_order": "antiferromagnetic", "kind_of_order_is_decided_in_this_method": true, "net_moment_μB_per_formula_unit": 0.0, "dimensions_of_bonding": 3, "is_polar": false, "nearest_neighbours_Å": {"Mo–O": 1.71, "Cu–O": 1.98}, "neighbours": {"Cu": "6 O (4 at 1.98 and 2 at 2.34 Å) [CuO₆ octahedron, uneven bonds, angles 83 to 97°]", "Mo": "4 O (2 at 1.71 and 2 at 1.85 Å) [MoO₄ tetrahedron]", "O1": "1 Mo at 1.71 Å and 1 Cu at 2.34 Å (Mo–O–Cu 128°)", "O2": "1 Mo at 1.85 Å and 2 Cu at 1.98 Å"}, "shortest_distances_of_other_pairs_Å": {"Cu–Cu": 2.94, "Cu–Mo": 3.42, "Mo–Mo": 3.89}, "lowest_mixture_of_other_formulas": [{"formula": "Cu3Mo2O9", "space_group": "P-1", "share_of_atoms": 0.778, "formation_energy_eV_per_atom": -1.522, "structure_is_from": "the Materials Project"}, {"formula": "MoO3", "space_group": "P2_1/c", "share_of_atoms": 0.222, "formation_energy_eV_per_atom": -2.069, "structure_is_from": "the Materials Project"}], "energy_above_that_mixture_meV_per_atom": 38, "lower_form_from_a_second_start": {"space_group": "Cmcm", "cell": {"a": 5.753, "b": 8.292, "c": 6.544}, "sites": [["Cu", "4a", 0, 0, 0], ["Mo", "4c", 0, 0.3493, 0.25], ["O", "8f", 0, 0.2269, 0.0306], ["O", "8g", 0.2477, 0.975, 0.25]]}}, "measured": ["Measured on CuMoO4 (P-1): formation enthalpy -225 kcal/mol (298 K).", "Measured on CuMoO4 (P-1): volume 11.13 Å³/atom (diffraction).", "Measured on CuMoO4 (P-1): volume 12.68 Å³/atom (diffraction)."], "structure": {"cell": {"a": 5.631, "b": 9.238, "c": 5.889}, "sites": [["Cu", "4a", 0, 0, 0], ["Mo", "4c", 0, 0.3624, 0.25], ["O", "8f", 0, 0.2532, 0.0155], ["O", "8g", 0.2323, 0.9792, 0.25]], "relaxed_in": "r²SCAN", "before_relaxation": {"source": "a calculated one from the Open Quantum Materials Database", "space_group": "Cmcm", "cell": {"a": 5.654, "b": 8.845, "c": 5.879}, "sites": [["Cu", "4a", 0, 0, 0], ["Mo", "4c", 0, 0.3669, 0.25], ["O", "8f", 0, 0.2534, 0.0092], ["O", "8g", 0.2333, 0.989, 0.25]]}}, "notes_on_the_results": {"notes": ["Through its 6 O, Cu shares edges with 2 Cu, and corners with 6 Mo. Through its 4 O, Mo shares corners with 6 Cu.", "Started from a learned potential's guess instead, DFT relaxes the crystal into another form, with space group Cmcm and 13.01 Å³ per atom, which is 9 meV per atom lower. That form is antiferromagnetic, with moments of up to 0.67 μB within atomic spheres.", "Neighbours in that form: Cu has 6 O (2 at 1.89 and 4 at 2.18 Å, the nearest two 180° apart) [CuO₆ octahedron, uneven bonds, angles 82 to 98°]. Mo has 4 O (2 at 1.76 and 2 at 1.79 Å) [MoO₄ tetrahedron]. O1 has 1 Mo at 1.76 Å and 1 Cu at 1.89 Å (Mo–O–Cu 131°). O2 has 1 Mo at 1.79 Å and 2 Cu at 2.18 Å. The shortest Cu–Cu distance is 3.27 Å and Cu–Mo 3.33 Å.", "The other values and the later notes are of the crystal, and not of that form.", "The crystal lies 44 meV per atom above another structure of this formula, a measured one (COD 1535336) in space group P-1. That structure has a formation energy of −1.650 eV per atom and 11.1 Å³ per atom, and is listed with 12 atoms in its primitive cell. On its own mesh of k-points, that structure's gap is 1.2 eV in r²SCAN (a full calculation may find another magnetic order, and a gap that differs by about 1 eV).", "The MoO₃ in the mixture lies 28 meV per atom below a measured form, which is in space group Pnma (COD 9014987).", "Without a U, the gap in r²SCAN of a compound with moments on an open d shell can be several times too narrow."]}, "run_times": {"relaxation_and_ground_state": ["The learned potential PET-MAD, first guess at the structure, which DFT may not use (12 atoms): 11 s on 4 vCPUs (AMD EPYC).", "r²SCAN single point, 16 runs (12 atoms): from 6 s (60 k-points, spin-polarised) to 22 s (240 k-points, spin-polarised) on 4 vCPUs (AMD EPYC), summing to 3.6 min.", "r²SCAN single point, 19 runs (spin-polarised): from 8 s (12 atoms, 288 k-points) to 29 s (24 atoms, 144 k-points) on 16 vCPUs (AMD EPYC), summing to 4.1 min.", "r²SCAN relaxation, 4 runs (spin-polarised): from 12 s (12 atoms, 128 k-points, 5 steps) to 22 s (24 atoms, 36 k-points, 5 steps) on 16 vCPUs (AMD EPYC), summing to 64 s.", "r²SCAN relaxation (12 atoms, 60 k-points, spin-polarised, 6 steps): 19 s on 4 vCPUs (AMD EPYC).", "r²SCAN single point with band energies, 2 runs (24 atoms, 144 k-points, spin-polarised): 43 s (bands at 22 k-points) and 65 s (bands at 78 k-points) on 16 vCPUs (AMD EPYC).", "Together these used 2.1 vCPU-hours."]}}